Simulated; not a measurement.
{"formula": "Hf2Cu", "space_group": "I4/mmm", "property": "relaxed structure and ground state", "method": {"name": "PBEsol", "program": "dft", "in_general": "The crystal is relaxed with density functional theory in a plane-wave PAW code, using PBEsol, a GGA functional, with spin. DFT starts from a learned potential's guess (PET-MAD or PET-OMat) where that lies near the starting structure, and from the starting structure too where the guess goes far. A few collinear magnetic orders are tried wherever a moment survives, and the relaxation keeps the starting symmetry unless such an order lowers it. All this is at 0 K, for perfectly ordered crystals, without zero-point energy, spin–orbit coupling, a Hubbard U or long-range dispersion forces."}, "structure": {"cell": {"a": 3.138, "c": 11.011}, "sites": [["Hf", "4e", 0, 0, 0.3442], ["Cu", "2a", 0, 0, 0]], "relaxed_in": "PBEsol", "starting_structure": "a measured one from the Crystallography Open Database", "before_relaxation": {"space_group": "I4/mmm", "cell": {"a": 3.17, "c": 11.133}, "sites": [["Hf", "4e", 0, 0, 0.34], ["Cu", "2a", 0, 0, 0]]}}, "values": {"volume_Å3_per_atom": 18.07, "density_g_per_cm3": 12.88, "formation_energy_eV_per_atom": -0.157, "band_gap_eV": 0.0, "magnetic_order": "none"}, "measured": ["Measured at an unlisted temperature: a = 3.170 Å and c = 11.133 Å (Transactions of the Metallurgical Society of AIME 224, 195, 1962; COD 1524980). The relaxed volume is 3.1% smaller. In the measured cell, the relaxed fractional coordinates put every atom within 0.05 Å of its measured place."], "notes_on_the_results": {"notes": ["Relaxed Hf₂Cu: space group I4/mmm, 3 atoms in the primitive cell, 18.07 Å³ per atom, 12.88 g/cm³", "Neighbours: Hf has 4 Cu at 2.80 Å and 9 Hf (4 at 3.04, 4 at 3.14 and 1 at 3.43 Å). Cu has 8 Hf at 2.80 Å and 4 Cu at 3.14 Å [distorted cuboctahedron].", "Formation energy: −0.157 eV per atom, from hcp Hf (space group P6_3/mmc) and fcc Cu (space group Fm-3m).", "Magnetism: no moments. No lower state came from starting with parallel spins.", "Band gap (PBEsol): none, so it is a metal. The density of states at the Fermi level, averaged over about 0.1 eV, is 0.48 per eV per atom."]}, "run_times": {"this_calculation": ["PBEsol single point, 4 runs (3 atoms): from 1 s (576 k-points, light settings) to 6 s (576 k-points, spin-polarised, light settings) on 4 vCPUs, summing to 16 s.", "PBEsol relaxation, 2 runs (3 atoms): 22 s (800 k-points, 7 steps) and 32 s (3,888 k-points, 5 steps) on 4 vCPUs.", "PBEsol single point with band energies (3 atoms, 800 k-points, bands at 346 k-points): 8 s on 4 vCPUs (Intel Xeon).", "Together these used 5.2 vCPU-minutes."]}}